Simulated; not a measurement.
{"material": "amorphous Sb₃₂Te₆₈", "family": "infrared chalcogenide glasses", "design": {"base": "Te", "second": "Sb", "second_percent": 32, "third": null, "third_percent": 0, "fourth": null, "fourth_percent": 0}, "nominal_atomic_percent": {"Sb": 32.0, "Te": 68.0}, "method": "One cell of this glass, which learned potentials quenched from the melt and DFT then relaxed. One cell's values scatter about the glass's. The melts were cooled under a load, which was chosen to bring six trial glasses near their measured densities. So fast a quench leaves more disorder than a real glass has, and the composition may really crystallise or unmix. The cells were relaxed in r²SCAN+rVV10 at one k-point, without spin, first by VASP and then more tightly by our DFT code, which moved this cell's atoms by up to 0.13 Å. The density, the neighbours, the spectrum and HSE06's levels are our DFT code's, of the cells as it left them. The moduli, the formation energy and any dielectric constant are VASP's, of the cells as VASP had left them. A cell counts as relaxed if no force is over 0.15 eV/Å. A learned potential proposes how the ions follow a strain or a field, and directions in which it slides are pinned. That can leave one cell's modulus a fifth too high. The moduli are Voigt's averages, an upper bound. Neighbours are counted within 0.4 Å of the sum of their covalent radii but not across four-membered rings, and their means are over the atoms. The mean bond length averages each kind of bond's median. The formation energy is from the elements' crystals and molecules, whose runs had their own cutoff and k-meshes, with no correction. The electrons' responses are plain r²SCAN's. The spectrum is our DFT code's, of independent electrons on a 2×2×2 mesh, with the empty bands raised by HSE06's shift. Tauc's line is fitted where α is 100,000 to 400,000 per cm. The index is at 1550 nm, from that spectrum alone. The index leaves out the defects' absorption, below the Tauc gap or under 0.25 eV in r²SCAN. From that cut up to the foot of the range of Tauc's fit, or to 0.2 eV above the cut if that is higher, ε₂ is capped by a curve of Tauc's form, (1 − cut/E)², which is scaled to meet the spectrum there, so that ε₂ falls to zero with no step. That shape is a choice. The cut, and the share of ε₂ that the cap keeps, are the whole glass's. A nearly gapless cell's index can be a fifth from the others'. The gap between a cell's HSE06 levels is left out where its gap at Γ in r²SCAN+rVV10 is under 0.25 eV, as such a cell may have a lower state with spin.", "check_against_measurements": {"summary": "Against measurements on chalcogenide films and glasses, this method's mean error, and its root-mean-square error in a change, were: density 3% low and 4% (32 cases, and 1 with no value); Young's modulus 14% low and 20% (32 cases); index 7% high and 11% (18 cases); dielectric constant κ 4% high and 24% (8 cases, and 2 with no value); Tauc gap 22% low and 29% (27 cases). Over amorphous materials of all sorts, they were 1% high and 2% for 50 bond lengths, and 1% high and 13% for 53 coordination numbers. Between like materials the Tauc gap did no better than predicting no change. There were too few cases to judge dielectric constant κ. No formation energy or thermal conductivity was compared. The check didn't have the cap on the spectrum, or our DFT code's relaxation, spectra and levels, so the errors with those are untested.", "properties": {"density": {"bar": "met", "least_change_taken_as_resolved": "10%"}, "Young's modulus": {"bar": "missed, with an error in a change of 20%, against a bar of 13% and 44% for predicting no change", "least_change_taken_as_resolved": "22%"}, "refractive index": {"bar": "missed, with an error in a change of 11%, against a bar of 3.5% and 22% for predicting no change", "least_change_taken_as_resolved": "13%"}, "mean bond length": {"bar": "missed, with an error in a change of 2.7% among films, against a bar of 2% and 22% for predicting no change", "least_change_taken_as_resolved": "4%"}, "mean coordination number": {"bar": "missed, with an error in a change of 13% (15% among films), against a bar of 10% and 69% for predicting no change", "least_change_taken_as_resolved": "17%"}}, "failed": {"Tauc gap, between like materials": "an error in a change of 29%, against a bar of 9% and 24% for predicting no change"}}, "atoms_in_the_cell": {"Sb": 32, "Te": 68}, "density_g_per_cm3": 5.864, "mean_coordination": 2.58, "mean_bond_length_angstrom": 2.898, "formation_energy_ev_per_atom": 0.026, "refractive_index": 5.05, "tauc_gap_ev": 0.623, "hse06_gap_between_levels_at_gamma_ev": null, "failures": ["It gave no response to a field. As VASP had left it, its gap in r²SCAN is under 0.25 eV, which is too narrow for a finite field.", "It gave no elastic constants. The learned potential, which proposes the ions' moves, kept sliding into other minima."], "structure_from_the_learned_potential": {"cubic_cell_side_angstrom": 15.04, "positions_angstrom": {"Sb": [[4.211, 8.805, 3.634], [10.751, 12.948, 8.78], [1.019, 0.699, 5.218], [12.252, 5.79, 9.399], [9.721, 10.776, 4.239], [7.732, 1.099, 4.761], [3.0, 10.304, 14.523], [8.675, 7.646, 1.659], [9.135, 2.747, 11.004], [13.728, 0.322, 14.476], [1.436, 3.276, 1.562], [2.167, 9.395, 6.246], [8.158, 2.333, 0.077], [13.573, 3.971, 1.952], [10.695, 12.853, 13.485], [11.164, 5.999, 2.021], [14.631, 2.65, 9.623], [11.139, 9.657, 11.059], [6.335, 9.192, 5.707], [13.7, 4.189, 5.916], [5.518, 1.013, 8.129], [0.213, 5.08, 12.617], [10.771, 0.712, 2.05], [7.001, 10.112, 12.707], [5.861, 0.63, 11.971], [2.87, 14.744, 0.224], [2.921, 9.263, 10.103], [0.258, 11.798, 3.112], [15.037, 11.663, 11.804], [3.657, 0.256, 4.048], [7.461, 6.524, 11.641], [0.139, 13.481, 8.354]], "Te": [[5.346, 8.187, 14.098], [10.291, 10.074, 1.409], [5.736, 13.541, 14.297], [14.885, 6.003, 4.009], [3.155, 5.092, 12.916], [6.108, 6.385, 7.609], [12.872, 11.114, 9.018], [2.985, 0.707, 11.575], [0.897, 12.454, 14.411], [1.277, 9.355, 2.219], [12.464, 10.604, 13.422], [9.567, 3.223, 3.608], [9.152, 5.705, 9.51], [6.883, 11.464, 3.935], [14.647, 14.593, 11.055], [13.077, 7.916, 2.87], [6.059, 9.817, 1.626], [0.573, 8.936, 8.576], [1.35, 8.967, 12.586], [7.331, 0.012, 2.183], [3.374, 6.374, 7.095], [4.367, 2.035, 1.516], [13.299, 7.61, 11.233], [7.568, 4.482, 2.124], [4.391, 10.568, 7.438], [11.194, 5.64, 5.963], [9.191, 12.046, 11.026], [9.277, 8.699, 8.389], [5.553, 2.924, 14.139], [8.893, 11.35, 7.258], [6.106, 13.751, 9.723], [12.251, 13.423, 1.054], [0.764, 2.588, 13.843], [3.45, 6.378, 9.967], [8.308, 11.756, 0.173], [6.976, 5.266, 5.228], [12.954, 10.686, 4.616], [6.599, 8.938, 10.079], [9.23, 8.247, 13.071], [8.881, 7.859, 4.456], [12.871, 1.357, 7.678], [10.105, 13.838, 4.371], [3.353, 12.979, 2.424], [15.019, 5.223, 8.259], [5.518, 2.844, 5.365], [6.333, 3.168, 10.496], [12.85, 1.84, 3.766], [4.424, 11.912, 12.473], [12.609, 3.623, 11.383], [2.818, 3.314, 10.601], [4.396, 6.066, 3.075], [14.575, 6.5, 15.025], [2.748, 6.231, 0.802], [1.514, 12.176, 5.645], [11.949, 14.93, 11.728], [1.96, 0.712, 7.892], [11.961, 8.055, 7.163], [8.833, 0.472, 12.85], [1.781, 3.388, 4.788], [2.222, 12.392, 9.956], [11.982, 2.511, 14.939], [12.581, 13.315, 5.561], [11.877, 6.376, 14.331], [0.498, 0.494, 1.806], [5.463, 14.155, 5.916], [10.341, 2.451, 7.48], [9.095, 4.454, 13.3], [8.382, 0.441, 8.45]]}}, "structure_relaxed_by_dft": {"cubic_cell_side_angstrom": 15.27, "positions_angstrom": {"Sb": [[4.453, 9.069, 3.782], [11.106, 13.018, 8.535], [1.13, 0.547, 5.107], [12.599, 5.908, 9.595], [9.787, 10.795, 4.19], [8.083, 1.263, 4.69], [3.412, 10.367, 14.641], [8.851, 7.57, 1.576], [9.19, 2.953, 11.059], [14.009, 0.061, 14.47], [1.442, 3.247, 1.764], [2.299, 9.468, 6.366], [8.42, 2.231, 15.117], [13.843, 3.881, 1.923], [10.787, 12.971, 13.592], [11.309, 5.937, 1.706], [14.78, 2.537, 9.565], [11.395, 9.837, 11.209], [6.489, 9.246, 5.926], [13.504, 4.054, 6.029], [5.68, 1.039, 8.401], [0.606, 5.298, 12.781], [11.099, 0.716, 1.817], [7.365, 10.408, 12.839], [5.878, 0.646, 12.307], [3.141, 14.831, 0.344], [3.107, 9.448, 10.303], [0.172, 12.134, 3.557], [0.219, 11.975, 12.092], [3.851, 0.058, 4.131], [7.52, 6.769, 11.854], [0.281, 13.418, 8.29]], "Te": [[5.617, 8.493, 14.306], [10.545, 10.159, 1.444], [5.945, 13.645, 14.501], [14.852, 5.879, 4.017], [3.208, 5.898, 13.944], [6.282, 6.566, 7.524], [13.032, 11.07, 9.089], [2.806, 1.439, 12.52], [0.913, 12.715, 14.715], [0.768, 9.454, 3.209], [12.606, 10.804, 13.611], [9.699, 3.368, 3.304], [9.438, 5.823, 10.005], [7.009, 11.612, 4.038], [14.824, 14.903, 10.922], [13.101, 7.778, 2.919], [6.256, 10.044, 1.747], [0.783, 9.088, 8.754], [1.452, 9.333, 12.767], [7.405, 15.082, 2.253], [3.555, 6.278, 7.745], [4.797, 1.678, 1.738], [13.629, 7.804, 11.369], [7.588, 4.683, 2.023], [4.572, 10.654, 7.633], [11.149, 5.64, 6.005], [9.419, 12.183, 11.201], [9.519, 8.771, 8.51], [5.697, 2.782, 14.474], [9.057, 11.333, 7.391], [6.052, 13.974, 10.008], [12.623, 13.685, 1.051], [0.661, 2.759, 14.055], [3.483, 6.561, 10.517], [8.631, 11.829, 0.185], [6.624, 5.419, 4.861], [13.198, 11.264, 5.076], [6.811, 9.087, 10.261], [9.345, 8.362, 13.358], [9.013, 7.969, 4.405], [12.258, 1.642, 7.789], [9.811, 14.073, 3.753], [3.521, 13.03, 2.499], [15.131, 5.174, 8.185], [5.762, 2.849, 5.497], [6.363, 3.152, 10.711], [12.911, 1.826, 3.769], [4.593, 12.094, 12.634], [13.144, 3.771, 11.51], [2.267, 3.23, 10.508], [4.152, 6.405, 2.898], [14.717, 6.382, 15.204], [2.402, 7.523, 0.861], [1.888, 12.268, 5.865], [12.257, 15.143, 11.974], [1.816, 0.534, 7.845], [12.049, 8.031, 7.165], [8.758, 0.468, 12.869], [1.722, 3.268, 4.779], [2.316, 12.8, 10.244], [12.433, 2.428, 14.967], [12.517, 13.793, 6.031], [12.11, 6.339, 14.267], [0.734, 0.527, 1.756], [5.78, 14.507, 6.01], [9.683, 2.507, 7.265], [9.237, 4.449, 13.482], [8.385, 0.28, 8.659]]}}, "structure_as_vasp_had_left_it": {"cubic_cell_side_angstrom": 15.271, "positions_angstrom": {"Sb": [[4.44, 9.061, 3.77], [11.059, 13.015, 8.553], [1.127, 0.577, 5.108], [12.588, 5.912, 9.577], [9.79, 10.778, 4.195], [8.082, 1.236, 4.71], [3.385, 10.38, 14.626], [8.853, 7.562, 1.576], [9.214, 2.947, 11.103], [14.013, 0.06, 14.493], [1.47, 3.256, 1.731], [2.281, 9.469, 6.349], [8.43, 2.213, 15.166], [13.869, 3.908, 1.924], [10.799, 12.984, 13.584], [11.323, 5.932, 1.737], [14.782, 2.548, 9.575], [11.404, 9.836, 11.195], [6.48, 9.25, 5.923], [13.534, 4.055, 6.022], [5.69, 1.054, 8.404], [0.584, 5.301, 12.783], [11.099, 0.729, 1.849], [7.343, 10.412, 12.818], [5.88, 0.664, 12.316], [3.147, 14.835, 0.346], [3.055, 9.456, 10.297], [0.181, 12.155, 3.521], [0.174, 11.984, 12.089], [3.856, 0.055, 4.141], [7.528, 6.758, 11.862], [0.242, 13.456, 8.281]], "Te": [[5.603, 8.503, 14.271], [10.539, 10.16, 1.44], [5.935, 13.639, 14.5], [14.884, 5.895, 4.025], [3.207, 5.87, 13.933], [6.272, 6.574, 7.52], [13.039, 11.097, 9.069], [2.837, 1.445, 12.532], [0.913, 12.717, 14.711], [0.792, 9.475, 3.157], [12.618, 10.799, 13.606], [9.713, 3.351, 3.346], [9.445, 5.813, 9.999], [7.019, 11.614, 4.016], [14.834, 14.901, 10.939], [13.122, 7.797, 2.921], [6.254, 10.036, 1.734], [0.745, 9.065, 8.734], [1.415, 9.328, 12.764], [7.477, 15.061, 2.239], [3.54, 6.288, 7.739], [4.789, 1.675, 1.759], [13.626, 7.801, 11.365], [7.607, 4.669, 2.037], [4.552, 10.667, 7.624], [11.16, 5.631, 6.004], [9.428, 12.197, 11.177], [9.494, 8.758, 8.525], [5.704, 2.786, 14.498], [9.024, 11.325, 7.393], [6.05, 13.986, 10.017], [12.603, 13.675, 1.056], [0.639, 2.755, 14.053], [3.475, 6.559, 10.522], [8.612, 11.829, 0.167], [6.62, 5.406, 4.862], [13.202, 11.234, 5.032], [6.804, 9.065, 10.236], [9.348, 8.388, 13.342], [8.997, 7.951, 4.41], [12.323, 1.623, 7.783], [9.894, 14.071, 3.856], [3.512, 13.024, 2.505], [15.151, 5.175, 8.201], [5.75, 2.833, 5.499], [6.381, 3.157, 10.716], [12.956, 1.843, 3.777], [4.567, 12.109, 12.61], [13.128, 3.778, 11.516], [2.287, 3.249, 10.52], [4.165, 6.385, 2.89], [14.715, 6.417, 15.211], [2.415, 7.511, 0.843], [1.859, 12.278, 5.867], [12.257, 15.164, 11.979], [1.817, 0.565, 7.853], [12.055, 8.028, 7.162], [8.78, 0.464, 12.904], [1.75, 3.296, 4.765], [2.283, 12.781, 10.215], [12.429, 2.429, 14.992], [12.454, 13.749, 5.95], [12.096, 6.314, 14.286], [0.732, 0.532, 1.76], [5.785, 14.492, 6.022], [9.737, 2.484, 7.279], [9.226, 4.46, 13.521], [8.396, 0.271, 8.676]]}}, "notes_on_the_results": {"why_null": "Values of hse06_gap_between_levels_at_gamma_ev that aren't known to be sound are left out."}, "run_times": ["melt and quench on a learned NEP in LAMMPS, and an anneal on PET-MAD-S 1.6, 6 runs (100 atoms): 1,318 to 1,480 s each on 4 vCPUs (AMD EPYC).", "r²SCAN+rVV10 relaxation in our DFT code, 5 runs (100 atoms): 83 to 278 s each on 8 vCPUs (AMD EPYC).", "r²SCAN optical spectrum and HSE06 levels in our DFT code, 5 runs (100 atoms): 127 to 212 s each on 16 vCPUs (AMD EPYC, Intel Xeon)."]}